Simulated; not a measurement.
{"formula": "Cs2I4O11", "space_group": "P2_1/c", "property": "point defect", "of": {"defect": "O vacancy", "site": ["O", "4e", 0.3975, 0.0349, 0.6078]}, "method": {"name": "DD-RSH-CAM supercell at one k-point, with the atoms held where r²SCAN left them after a search in PBEsol, and corrected for its size", "program": "VASP 6.6.1, with our DFT code for the band gap and the permittivities, and pydefect 0.10.1 for the correction", "known_error": "Seven anion vacancies' levels were 0.2 eV from measured ones on average."}, "notes": ["Charges from +2 to −2 were calculated, in a supercell of 136 atoms whose images lie 14.8 Å apart. There, at one mean-value k-point, away from Γ, VASP relaxed twelve defect structures with PBEsol, and then, with r²SCAN, the best at each charge that the defect held. A relaxation stops, often at its first step in the second functional, once it is predicted to gain under 4 meV more in the first or 8 meV in the second, and that gain is counted. One that runs out of steps may have up to 50 meV left. The size correction (after Kumagai and Oba) uses a static permittivity of 9 to 34 by axis. Of three sites it is on the one that is lowest at a charge of +2, by 0.00 and 0.33 eV in PBEsol. Its other charges were started only there, and on another site its levels may differ. Of the eleven sites that O has, only three were calculated.", "Only the nearest neighbours are listed, so longer bonds may be left out.", "In our tests on nine oxides of Zn, Cd or main-group metals, DD-RSH-CAM's gap was always wider than the measured one, by 0.7 eV on average. So this gap may be too wide, and levels may lie nearer one edge or both than is given.", "The remaining notes are on the crystal's structure and ground state.", "The gap in r²SCAN is typically 20 to 30% too narrow, by our tests."], "caution": "Some of these results are doubtful; see the notes after them.", "structure": {"cell": {"a": 12.818, "b": 7.474, "c": 16.241, "beta": 121.85}, "sites": [["Cs", "4e", 0.1247, 0.2459, 0.0606], ["Cs", "4e", 0.37, 0.2474, 0.4288], ["I", "4e", 0.009, 0.5166, 0.2343], ["I", "4e", 0.2324, 0.7207, 0.731], ["I", "4e", 0.27, 0.7232, 0.4953], ["I", "4e", 0.4929, 0.037, 0.738], ["O", "4e", 0.0613, 0.7455, 0.7202], ["O", "4e", 0.0776, 0.5317, 0.8936], ["O", "4e", 0.1074, 0.1147, 0.2501], ["O", "4e", 0.1583, 0.6781, 0.6033], ["O", "4e", 0.1635, 0.548, 0.4208], ["O", "4e", 0.2371, 0.5387, 0.2347], ["O", "4e", 0.3286, 0.7066, 0.9201], ["O", "4e", 0.3867, 0.1142, 0.2433], ["O", "4e", 0.3975, 0.0349, 0.6078], ["O", "4e", 0.3979, 0.5791, 0.5774], ["O", "4e", 0.4109, 0.7452, 0.7521]], "relaxed_in": "r²SCAN", "starting_structure": "a measured one from the Crystallography Open Database"}, "values": {"host_band_gap_eV": 5.87, "stable_charges": null, "transition_levels": [{"charges": "+2/0", "above_valence_band_eV": 2.79, "below_conduction_band_eV": 3.08}, {"charges": "0/-2", "above_valence_band_eV": null, "below_conduction_band_eV": null}]}, "ground_state": {"method": "r²SCAN", "program": "our DFT code", "energy_above_hull_meV_per_atom": 0, "magnetic_order": "none"}, "notes_on_the_results": {"notes": ["VASP then ran DD-RSH-CAM on five of the defect's structures and on the perfect cell, with the atoms held. Those are the states that were stable in r²SCAN or might become so, and the hybrid hasn't tested any other charge. The valence-band top is the perfect cell's highest level, moved by r²SCAN's step from its k-point to the true top, and the gap of 5.9 eV is DD-RSH-CAM's by our DFT code. These values leave out spin–orbit coupling, which narrows the ground state's gap by 0.07 eV. DD-RSH-CAM's share of exact exchange falls from 100% at short range to 29% at long range, which is the inverse of the crystal's electronic permittivity, and is half way between at 0.4 Å.", "The study in r²SCAN has these doubts. At a charge of −2, but for the move of the conduction-band bottom to HSE06's, electrons are bound hardly more deeply than in the perfect crystal, if at all, and may lie on the host. So that charge isn't counted. Whether a charge more negative than 0 is stable isn't known, since that turns on an energy that this method can't give. The hybrid ran only on its structures, so a level beside a charge of −2 isn't settled here either.", "As the Fermi level rises through the gap, the defect's charge seems to go from +2 to 0, then −2. (+2/0) lies 2.79 eV above the valence-band top and 3.08 eV below the conduction-band bottom. It takes more than one electron at once (negative U), and there the charge +1 lies 0.50 eV higher. (0/−2) isn't settled, and came out 3.45 eV above the valence-band top and 2.41 eV below the conduction-band bottom. It takes more than one electron at once (negative U), and there the charge −1 lies 0.38 eV higher.", "Counting from the valence-band top, the study from r²SCAN's energies, in HSE06's gap of 4.3 eV, has (+2/0) at 1.90 eV; (0/−2) at 2.50 eV. That puts (+2/0) 2.43 eV and (0/−2) 1.83 eV below HSE06's conduction-band bottom. Not all of that study's levels are settled.", "At a charge of +2, its nearest I (at first 1.80 Å away) moves about 0.5 Å outwards. At a charge of 0, its nearest I (at first 1.80 Å away) moves about 0.1 Å inwards. At a charge of −2, one I atom nearby moves 1.4 Å, into the empty site, and then has 1 O at 1.93 Å.", "At a charge of +2, DD-RSH-CAM leaves a force of 2.4 eV/Å, net of any in the perfect cell, on an atom, so that state might gain up to some tenths of an eV by relaxing."]}, "run_times": {"this_property": ["Our DFT code, r²SCAN DFPT permittivity and Born charges with their ground state (68 atoms, 12 k-points, further k-points of its own for the field's response): 3.5 min on 16 vCPUs (Intel Xeon).", "Our DFT code, RPA@r²SCAN dielectric matrix at one q-point with its ground state (68 atoms, 2 k-points, 5,513 empty bands, 100 eV screening cutoff): 31 min on 16 vCPUs (Intel Xeon).", "Our DFT code, DD-RSH-CAM single point (68 atoms, 4 k-points): 13 min on 32 vCPUs (Intel Xeon).", "Our DFT code, DD-RSH-CAM's screened stand-in single point with band energies (68 atoms, 4 k-points, bands at 2 k-points): 12 min on 32 vCPUs (Intel Xeon).", "Our DFT code, r²SCAN single point (68 atoms, 12 k-points): 31 s on 16 vCPUs (Intel Xeon).", "Our DFT code, HSE06 single point with band energies (68 atoms, 4 k-points, bands at 2 k-points): 6.9 min on 32 vCPUs (Intel Xeon).", "Our DFT code, r²SCAN single point with band energies (68 atoms, 16 k-points, bands at 4 k-points): 35 s on 16 vCPUs (Intel Xeon).", "Our DFT code, r²SCAN DFPT Γ-point phonons, permittivity and Born charges with their ground state (68 atoms, 12 k-points, further k-points of its own for the field's response): 17 min on 16 vCPUs (Intel Xeon).", "pydefect, finite-size charge corrections, 18 runs: 2 to 4 s each on 4 vCPUs, summing to 48 s.", "Its runs, timed or not, include those on the perfect crystal, and the semilocal search for the defect's structures."]}}